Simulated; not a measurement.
{"material": "amorphous SiO₂/largely crystalline HfO₂ with an oxide layer of 50% Ce and 50% Te", "family": "dipole layers between amorphous silica and largely crystalline hafnia", "design": {"dopant": "Ce", "codopant": "Te", "share": 50}, "added_cations_1e14_per_cm2": {"Ce": 3.63, "Te": 3.63}, "method": "Learned potentials made this structure. NEP89 quenched the two films, and PET-MAD relaxed them, and then, with every mass set to 25 u, melted the middle of the stack at 5000 K, held it at 3200 K for 4.5 ps, cooled it to 1400 K in 9 ps and then to 100 K, and relaxed it. r²SCAN at 500 eV (PAW, Γ point, dipole correction) then relaxed it for up to 12 steps, towards 0.12 eV/Å. Atoms tagged 0 stayed where the potentials put them, and those tagged 2 moved as one body. The undoped stacks' and crystalline oxides' values were calculated beforehand in the DFT code, with the same PAW files. A threshold shift is the vacuum step of a blank, which is the same stack with a layer of HfO₂, less this stack's.", "check_against_measurements": "This method missed its check: for six elements, differences between mean shifts were 0.32 V off, where 0.25 was allowed and predicting no change gives 0.44. That supports a large change's direction, and not its size. The other quantities are unchecked. No measured shift was compared for Ce. No measured shift was compared for Te.", "limits": "There is no silicon channel, gate metal or fixed charge, and the layer was put at the interface by hand. The potentials have no explicit long-range electrostatics. PET-MAD's energies favour large dipoles more than r²SCAN's do, so it probably exaggerates differences between layers. The slab's free faces can set its gap. The melt's height is fixed by an assumed volume for each oxide, which the added thickness mostly repeats.", "note": "This is one small glass. Its step scatters from glass to glass by 0.6 to 1.2 V, depending on the layer, so only the mean of many is a prediction. A state's shares are as the DFT code divides it among the atoms, and another division would give other shares.", "zero_of_the_shifts": "The blank only adds HfO₂ to HfO₂, which should shift nothing, yet its vacuum step lies 0.26 ± 0.05 V from that of the stack with no layer, for an unknown cause. So the zero of these shifts is unsure by about that much, and those from the blank were mostly more negative than the measured ones.", "threshold_shift_of_all_cells_V": {"mean": -0.607, "standard_error": 0.07, "cells": 121, "mean_from_the_stack_with_no_layer": -0.352}, "r2SCAN": {"vacuum_step_hafnia_less_silica_eV": -0.924, "slab_gap_eV": 1.182, "highest_filled_state_shares": {"O": 0.96, "Si": 0.0, "Hf": 0.04, "Te": 0.0, "Ce": 0.0}, "lowest_empty_state_shares": {"O": 0.05, "Si": 0.0, "Hf": 0.0, "Te": 0.0, "Ce": 0.94}, "threshold_shift_V": -0.916, "largest_force_left_eV_per_angstrom": 0.176, "dopants": {"Ce": {"effective_coordination_number": 5.45, "oxygen_bond_angstrom": 2.263, "share_of_its_oxygens_on_Si": 0.5, "share_of_its_oxygens_on_Hf": 0.5}, "Te": {"effective_coordination_number": 3.51, "oxygen_bond_angstrom": 1.963, "share_of_its_oxygens_on_Si": 0.25, "share_of_its_oxygens_on_Hf": 0.69}}, "Si_O_Si_bridges": 42, "oxygens_on_one_Si": 13, "O_O_bonds": 0}, "structure_from_the_learned_potentials": {"cell_angstrom": [10.5, 10.5, 30.0], "elements": "O Si O Si O O Si Si O Si O Si O O O O Si O O O O Si Si O O O Si O O O O O Si O O O O Si O O O O Si O O Si Si Si O O O Si O O Si O O O O O O Si Si O O O O O Si Si Si Si O Hf O O Hf O O O Hf Hf O O O Hf O Hf O Hf O O Hf O O O O Hf O O O O O Hf Hf O O Hf Hf O O Hf Hf O Hf O O Hf O O O O O O O O Hf O Hf O Hf O O O O O O Hf O O O Hf Hf Hf Te Te O O O Ce O O O Ce Te O O O Te O O O Ce O O O Ce O", "tags": "001110000111110001010111100110010101011101101011111100110110000000000011112222222112121111212222121111112121222222222121111222211122121211112111111111111111111111111111", "positions_angstrom": [[10.264, 2.8, 5.553], [2.263, 7.018, 7.097], [5.931, 3.444, 12.186], [9.026, 0.324, 10.427], [4.49, 7.512, 10.579], [3.798, 2.827, 8.342], [10.419, 5.594, 7.593], [8.931, 3.667, 6.062], [3.517, 6.931, 6.094], [4.173, 5.702, 13.738], [5.412, 1.82, 9.932], [3.868, 2.266, 9.808], [9.293, 7.112, 10.807], [6.942, 7.789, 11.823], [2.628, 7.058, 8.678], [5.298, 7.05, 7.918], [6.586, 6.3, 8.51], [0.69, 0.272, 11.036], [7.691, 7.498, 8.575], [9.7, 6.028, 15.105], [1.378, 5.684, 6.914], [7.2, 3.525, 13.177], [4.205, 10.5, 12.573], [9.222, 1.895, 9.818], [2.876, 1.002, 9.871], [4.754, 1.205, 6.401], [3.985, 2.627, 6.738], [7.35, 0.239, 10.559], [8.904, 1.952, 18.816], [5.816, 10.239, 8.371], [1.142, 0.468, 6.183], [7.086, 7.538, 14.534], [9.658, 3.0, 8.623], [7.709, 10.478, 15.671], [2.437, 2.69, 6.189], [0.659, 7.813, 12.749], [10.167, 6.987, 8.369], [5.775, 6.824, 11.259], [3.583, 3.36, 10.966], [4.897, 10.141, 11.104], [7.506, 3.908, 5.275], [2.369, 8.916, 10.464], [5.87, 0.277, 9.943], [3.308, 9.922, 7.493], [4.126, 1.62, 12.819], [5.055, 7.336, 6.331], [1.783, 10.327, 9.964], [9.109, 7.804, 9.345], [6.34, 5.839, 10.061], [0.655, 5.222, 13.011], [9.241, 9.433, 9.531], [1.595, 6.487, 12.638], [1.452, 8.335, 6.589], [1.031, 9.946, 8.59], [2.936, 7.451, 10.191], [8.241, 4.722, 12.773], [5.306, 8.948, 6.107], [2.175, 6.374, 11.138], [5.227, 6.043, 12.577], [5.923, 6.235, 5.465], [10.247, 4.506, 8.775], [1.723, 9.815, 7.168], [6.281, 4.722, 6.037], [6.855, 5.044, 7.526], [4.933, 3.802, 6.108], [8.547, 2.899, 7.444], [9.44, 5.187, 6.371], [0.447, 2.175, 8.038], [0.943, 2.064, 6.468], [4.836, 10.209, 7.066], [4.36, 3.146, 12.387], [7.173, 4.082, 16.121], [5.731, 8.126, 20.236], [10.402, 2.791, 17.544], [0.587, 6.388, 24.661], [0.582, 8.83, 24.723], [9.336, 2.442, 24.3], [2.332, 6.438, 22.703], [4.082, 6.387, 24.66], [2.334, 1.19, 22.719], [2.333, 7.684, 24.292], [5.739, 2.062, 20.772], [3.731, 9.349, 16.73], [9.333, 9.162, 22.91], [7.671, 5.116, 21.12], [5.836, 2.442, 24.3], [2.511, 4.987, 19.001], [4.472, 9.574, 19.416], [8.755, 3.72, 16.244], [2.158, 6.25, 20.476], [5.83, 6.442, 22.702], [9.437, 9.746, 19.243], [0.586, 5.025, 23.184], [2.334, 3.908, 22.903], [7.584, 8.83, 24.725], [0.584, 3.587, 24.719], [7.619, 10.189, 21.039], [9.333, 7.686, 24.293], [7.781, 2.436, 20.981], [0.935, 9.38, 17.277], [2.713, 9.971, 12.829], [7.142, 5.668, 16.632], [3.704, 2.738, 20.367], [9.32, 3.987, 20.624], [4.084, 10.277, 23.201], [4.764, 5.988, 15.238], [9.336, 6.438, 22.706], [2.064, 1.584, 20.373], [7.585, 10.278, 23.203], [5.835, 3.913, 22.905], [7.585, 1.145, 24.678], [2.334, 2.44, 24.301], [0.584, 10.277, 23.201], [9.338, 3.908, 22.901], [7.587, 5.024, 23.182], [0.587, 1.143, 24.677], [4.082, 8.828, 24.721], [9.242, 0.897, 20.563], [4.085, 1.142, 24.676], [6.438, 9.503, 18.161], [4.057, 5.577, 21.08], [2.603, 0.042, 18.946], [0.18, 2.431, 20.837], [5.835, 9.166, 22.913], [7.587, 3.587, 24.715], [5.834, 1.194, 22.719], [5.833, 7.684, 24.292], [7.768, 2.024, 13.382], [7.632, 8.749, 19.494], [8.928, 8.214, 17.037], [4.084, 5.024, 23.184], [2.333, 9.163, 22.91], [0.523, 5.119, 21.106], [9.335, 1.189, 22.72], [5.787, 3.921, 19.838], [7.582, 6.39, 24.656], [0.713, 10.398, 20.951], [1.03, 9.105, 19.326], [9.749, 4.453, 18.713], [1.068, 10.167, 14.924], [4.083, 3.585, 24.717], [9.683, 9.748, 15.943], [0.678, 9.788, 12.894], [5.963, 6.058, 20.395], [6.055, 7.175, 16.013], [10.225, 4.293, 14.576], [6.36, 3.04, 17.029], [0.528, 7.181, 19.239], [5.612, 1.085, 19.078], [7.259, 1.108, 17.493], [9.213, 0.008, 12.056], [6.615, 4.023, 14.625], [2.837, 6.609, 13.67], [9.451, 6.336, 17.668], [2.332, 0.027, 16.555], [4.203, 0.125, 21.052], [3.756, 4.146, 13.524], [9.373, 9.16, 14.044], [4.19, 4.12, 18.663], [9.861, 1.13, 16.58], [2.836, 8.176, 19.917], [5.33, 9.988, 13.631], [8.723, 6.897, 12.825], [0.853, 3.986, 16.097], [1.454, 2.25, 18.57], [5.015, 5.883, 18.534], [7.409, 10.371, 13.407], [7.832, 6.809, 19.191]]}, "structure_after_r2SCAN": {"cell_angstrom": [10.5, 10.5, 30.0], "elements": "O Si O Si O O Si Si O Si O Si O O O O Si O O O O Si Si O O O Si O O O O O Si O O O O Si O O O O Si O O Si Si Si O O O Si O O Si O O O O O O Si Si O O O O O Si Si Si Si O Hf O O Hf O O O Hf Hf O O O Hf O Hf O Hf O O Hf O O O O Hf O O O O O Hf Hf O O Hf Hf O O Hf Hf O Hf O O Hf O O O O O O O O Hf O Hf O Hf O O O O O O Hf O O O Hf Hf Hf Te Te O O O Ce O O O Ce Te O O O Te O O O Ce O O O Ce O", "tags": "001110000111110001010111100110010101011101101011111100110110000000000011112222222112121111212222121111112121222222222121111222211122121211112111111111111111111111111111", "positions_angstrom": [[10.264, 2.8, 5.553], [2.263, 7.018, 7.097], [5.759, 3.565, 11.934], [9.195, 0.347, 10.449], [4.393, 7.633, 10.586], [3.798, 2.827, 8.342], [10.419, 5.594, 7.593], [8.931, 3.667, 6.062], [3.517, 6.931, 6.094], [4.059, 5.706, 13.673], [5.406, 1.807, 9.918], [3.845, 2.192, 9.776], [9.175, 7.006, 10.79], [6.847, 7.899, 11.821], [2.628, 7.058, 8.678], [5.298, 7.05, 7.918], [6.586, 6.3, 8.51], [0.568, 0.348, 10.903], [7.691, 7.498, 8.575], [9.36, 5.752, 14.895], [1.378, 5.684, 6.914], [7.016, 3.428, 12.937], [4.151, 10.556, 12.632], [9.238, 1.935, 9.83], [2.957, 0.843, 9.882], [4.754, 1.205, 6.401], [3.985, 2.627, 6.738], [7.45, 0.233, 10.502], [8.386, 1.404, 18.233], [5.816, 10.239, 8.371], [1.142, 0.468, 6.183], [6.88, 7.331, 14.47], [9.658, 3.0, 8.623], [7.74, 10.532, 15.391], [2.437, 2.69, 6.189], [0.548, 7.677, 12.648], [10.167, 6.987, 8.369], [5.684, 6.922, 11.247], [3.4, 3.254, 10.9], [5.098, 10.203, 11.267], [7.506, 3.908, 5.275], [2.126, 8.83, 10.547], [5.946, 0.295, 9.942], [3.308, 9.922, 7.493], [4.121, 1.671, 12.841], [5.055, 7.336, 6.331], [1.746, 10.295, 9.965], [9.102, 7.774, 9.359], [6.27, 5.919, 10.075], [0.574, 5.104, 12.984], [9.305, 9.377, 9.611], [1.5, 6.368, 12.59], [1.452, 8.335, 6.589], [1.031, 9.946, 8.59], [2.846, 7.422, 10.21], [8.198, 4.508, 12.635], [5.306, 8.948, 6.107], [2.152, 6.263, 11.109], [5.126, 6.122, 12.548], [5.923, 6.235, 5.465], [10.247, 4.506, 8.775], [1.723, 9.815, 7.168], [6.281, 4.722, 6.037], [6.855, 5.044, 7.526], [4.933, 3.802, 6.108], [8.547, 2.899, 7.444], [9.44, 5.187, 6.371], [0.447, 2.175, 8.038], [0.943, 2.064, 6.468], [4.836, 10.209, 7.066], [4.236, 3.171, 12.29], [6.906, 3.835, 15.864], [5.157, 8.034, 19.86], [9.954, 2.572, 17.364], [-0.014, 6.424, 24.401], [-0.019, 8.866, 24.462], [8.736, 2.478, 24.039], [1.732, 6.473, 22.442], [3.481, 6.423, 24.399], [1.733, 1.226, 22.458], [1.732, 7.719, 24.031], [5.155, 1.91, 20.432], [3.398, 9.368, 17.115], [8.732, 9.198, 22.649], [7.052, 5.088, 20.858], [5.235, 2.478, 24.04], [2.018, 4.979, 18.735], [3.813, 9.444, 19.173], [8.422, 3.244, 15.862], [1.61, 6.175, 20.255], [5.229, 6.477, 22.441], [8.944, 9.457, 19.166], [-0.015, 5.061, 22.924], [1.733, 3.944, 22.642], [6.984, 8.866, 24.464], [-0.017, 3.623, 24.458], [6.974, 10.214, 20.757], [8.733, 7.722, 24.032], [7.258, 2.382, 20.463], [0.628, 9.08, 17.124], [2.627, 10.069, 12.7], [6.981, 5.371, 16.493], [3.189, 2.677, 20.082], [8.718, 3.979, 20.408], [3.483, 10.312, 22.94], [4.589, 5.881, 15.201], [8.736, 6.474, 22.445], [1.506, 1.567, 20.186], [6.984, 10.314, 22.942], [5.234, 3.948, 22.645], [6.984, 1.181, 24.417], [1.734, 2.476, 24.04], [-0.017, 10.313, 22.941], [8.737, 3.944, 22.64], [6.986, 5.06, 22.921], [-0.014, 1.179, 24.417], [3.481, 8.864, 24.46], [8.653, 0.815, 20.232], [3.484, 1.178, 24.416], [6.31, 9.33, 17.732], [3.505, 5.519, 20.819], [1.881, 0.041, 18.743], [-0.486, 2.376, 20.441], [5.234, 9.202, 22.652], [6.987, 3.623, 24.455], [5.234, 1.23, 22.458], [5.232, 7.72, 24.031], [7.4, 1.866, 13.073], [7.107, 8.62, 19.338], [8.725, 7.982, 16.668], [3.483, 5.06, 22.923], [1.732, 9.199, 22.649], [-0.042, 5.066, 20.84], [8.734, 1.225, 22.459], [5.216, 3.804, 19.529], [6.981, 6.426, 24.395], [0.139, 10.406, 20.737], [0.451, 9.003, 19.184], [9.05, 4.218, 18.44], [0.902, 9.811, 14.746], [3.482, 3.621, 24.456], [9.479, 9.557, 15.689], [0.614, 9.65, 12.776], [5.361, 5.938, 20.094], [5.942, 6.952, 15.992], [10.034, 4.068, 14.396], [5.931, 2.891, 16.721], [0.035, 7.047, 19.057], [5.017, 0.82, 18.773], [6.533, 0.841, 17.062], [9.236, 0.047, 12.107], [6.372, 3.939, 14.36], [2.716, 6.604, 13.631], [9.155, 6.169, 17.488], [1.883, -0.023, 16.592], [3.54, 0.148, 20.783], [3.611, 4.174, 13.394], [9.135, 8.859, 13.827], [3.622, 4.028, 18.354], [10.318, 0.872, 16.369], [2.254, 8.139, 19.81], [5.163, 10.004, 13.783], [8.62, 6.767, 12.826], [0.435, 3.94, 16.068], [1.071, 2.375, 18.403], [4.51, 5.765, 18.215], [7.211, 10.198, 13.066], [7.418, 6.737, 18.889]]}, "run_times": ["melt and quench of 2 cells with the learned potential PET-MAD, 64 runs (168 atoms): 3,313 to 7,117 s each on 4 vCPUs (AMD EPYC).", "r²SCAN relaxation, 127 runs (168 atoms): 425 to 18,325 s each on 16 vCPUs (AMD EPYC, Intel Xeon).", "HSE06 single point, 4 runs (168 atoms): 764 to 3,109 s each on 16 vCPUs (AMD EPYC, Intel Xeon)."]}